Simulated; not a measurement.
{"formula": "VRu", "space_group": "Pm-3m", "property": "magnetic moments under pressure", "method": {"name": "r²SCAN, from cells of slightly less and more volume with the shape and atoms relaxed, at 0 K", "program": "dft", "known_error": "In our tests of r²SCAN on three strongly magnetic metals, the net moment's fall with pressure was within 12% of the measured one in two of them, but three times too small in YFe₂, and in 29 crystals whose d ln m/d ln V was 1 or more, another meta-GGA found no magnetic order in half, and typically differed by a factor of two in the rest."}, "notes": ["The remaining notes are on the crystal's structure and ground state.", "A real form can lie above another if it is made at high pressure or temperature. DFT can also misrank two forms, as r²SCAN puts rutile above anatase, and hcp Co above bcc.", "r²SCAN can give a metal moments that are too large, or that the real one lacks, and can choose the wrong order."], "structure": {"cell": {"a": 2.996}, "sites": [["V", "1a", 0, 0, 0], ["Ru", "1b", 0.5, 0.5, 0.5]], "relaxed_in": "r²SCAN", "starting_structure": "a measured one from the Crystallography Open Database"}, "values": {"log_moment_slope_with_log_volume": 3.19, "hydrostatic_bulk_modulus_GPa": 249}, "ground_state": {"method": "r²SCAN", "program": "dft", "energy_above_hull_meV_per_atom": 17, "magnetic_order": "ferromagnetic"}, "notes_on_the_results": {"notes": ["With 2% less and more volume (steps of 0.02 in ln V), and the shape and atoms relaxed, in the same magnetic order, the pressure changes by +5.22 and −4.74 GPa, which is a bulk modulus of 249 GPa.", "The integral of the spin density's size, which is 0.63 μB per atom, changes by −6.10% when squeezed and by +6.68% when stretched, so d ln m/d ln V is 3.19. The net moment changes by −0.025 and +0.026 μB per formula unit.", "The remaining notes are on the crystal's structure and ground state.", "The crystal's relaxation began in space group P4/mmm with 2 atoms in the primitive cell, and ended within 0.03 Å of the higher symmetry of space group Pm-3m.", "Another structure of this formula, one from OQMD in space group Pmma, lies 6 meV per atom below the crystal."]}, "run_times": {"this_property": ["r²SCAN relaxation in a fixed cell, 4 runs (2 atoms, 7,680 k-points, spin-polarised, 1 step): 15 to 22 s each on 16 vCPUs (Intel Xeon), summing to 71 s.", "r²SCAN relaxation in a fixed cell (2 atoms, 7,680 k-points, spin-polarised, 1 step): 58 s on 4 vCPUs (AMD EPYC).", "Together these used 23 vCPU-minutes."]}}